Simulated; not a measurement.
{"formula": "Ag2HgGeTe3Se", "space_group": "Cm", "property": "point defect", "of": {"defect": "Te vacancy", "site": ["Te", "2a", 0.6693, 0, 0.2061]}, "method": {"name": "HSE06 supercell at one k-point, with the atoms held where r²SCAN+rVV10 left them after a search in PBEsol, and corrected for its size", "program": "VASP 6.6.1, with our DFT code for the band gap and the permittivities, and pydefect 0.10.1 for the correction", "known_error": "Seven anion vacancies' levels were 0.5 eV from measured ones on average."}, "notes": ["Only the nearest neighbours are listed, so longer bonds may be left out.", "The remaining notes are on the crystal's structure and ground state.", "The ground state's two gaps alone don't show whether spin–orbit coupling has inverted the bands.", "r²SCAN+rVV10 puts Cu's and Ag's filled d levels too high, so such a compound's gap is typically 0.6 to 1.1 eV too narrow, and can close.", "With spin–orbit coupling a gap in r²SCAN+rVV10 is usually too narrow, unless the bands are inverted, so it needn't be nearer the real one than the gap without."], "caution": "Some of these results are doubtful; see the notes after them.", "structure": {"cell": {"a": 8.814, "b": 8.83, "c": 7.515, "beta": 125.11}, "sites": [["Ag", "4b", 0, 0.2282, 0], ["Hg", "2a", 0.5667, 0, 0.4969], ["Ge", "2a", 0.0344, 0, 0.4705], ["Te", "2a", 0.6693, 0, 0.2061], ["Te", "4b", 0.1261, 0.2315, 0.7309], ["Se", "2a", 0.1574, 0, 0.2616]], "relaxed_in": "r²SCAN+rVV10", "starting_structure": "a calculated one from the Open Quantum Materials Database"}, "values": {"host_band_gap_eV": 0.52, "stable_charges": [0], "further_charges_may_be_stable": true, "transition_levels": []}, "ground_state": {"method": "r²SCAN+rVV10", "program": "our DFT code", "energy_above_hull_meV_per_atom": 27, "magnetic_order": "none"}, "notes_on_the_results": {"notes": ["Charges from +2 to 0 were calculated, in a supercell of 48 atoms whose images lie 11.6 Å apart. There, at one mean-value k-point, away from Γ, VASP relaxed seven defect structures with PBEsol, and then, with r²SCAN+rVV10, the best at each charge that the defect held. A relaxation stops, often at its first step in the second functional, once it is predicted to gain under 4 meV more in the first or 8 meV in the second, and that gain is counted. One that runs out of steps may have up to 50 meV left. The size correction (after Kumagai and Oba) uses a static permittivity taken as 13.0 to 16.6 by axis. In our DFT code's perturbation theory with r²SCAN a polar vibration is too near zero in frequency to fix the permittivity, and that vibration is taken as real and very soft. That functional gives this crystal a direct gap of only 0.18 eV, so the permittivity is a rough one, from a coarse k-mesh that avoids the points of high symmetry. Of two sites it is on the one that is lowest at a charge of +2, by 0.03 eV in PBEsol. Its other charges were started only there, and on another site its levels may differ.", "VASP then ran HSE06 on one of the defect's structures and on the perfect cell, with the atoms held. Those are the states that were stable in r²SCAN or might become so, and the hybrid hasn't tested any other charge. The valence-band top is the perfect cell's highest level, moved by r²SCAN's step from its k-point to the true top, and the gap of 0.5 eV is HSE06's by our DFT code. These values leave out spin–orbit coupling, which narrows the ground state's gap by 0.11 eV.", "The defect is neutral at every Fermi level, with no level found in the gap. No positive state was found to be stable in the gap. No negative state was found to be stable in the gap.", "Counting from the valence-band top, the study from r²SCAN+rVV10's energies, in the same gap, has no level in the gap.", "At a charge of 0, one Hg atom nearby moves 1.0 Å away from the site, and then has 1 Se at 2.65 Å and 2 Te at 2.75 Å.", "No run was made at a negative charge, since the search stops where PBEsol shows no level of the defect's own for more electrons, so such a state isn't ruled out.", "The remaining notes are on the crystal's structure and ground state.", "The crystal's relaxation moved far from the starting structure."]}, "run_times": {"this_property": ["Our DFT code, r²SCAN single point, 2 runs (8 atoms): 5 s (36 k-points) and 20 s (180 k-points) on 4 vCPUs.", "Our DFT code, r²SCAN single point with band energies, 3 runs (8 atoms): from 15 s (100 k-points, bands at 5 k-points) to 36 s (100 k-points, bands at 146 k-points) on 4 vCPUs, summing to 66 s.", "Our DFT code, r²SCAN single point with band energies (8 atoms, 100 k-points, bands at 5 k-points): 3 s on one H100 GPU.", "Our DFT code, HSE06 single point with band energies, 2 runs (8 atoms, 75 k-points): 1.9 min (bands at 2 k-points) and 3.6 min (bands at 5 k-points) on 16 vCPUs (AMD EPYC).", "Our DFT code, HSE06 single point (8 atoms, 75 k-points): 72 s on 16 vCPUs (AMD EPYC).", "Our DFT code, r²SCAN DFPT permittivity and Born charges with their ground state (8 atoms, 32 k-points): 5.5 min on 4 vCPUs (AMD EPYC 9R45).", "Our DFT code, r²SCAN DFPT Γ-point phonons with their ground state (8 atoms, 32 k-points): 24 min on 4 vCPUs (AMD EPYC 9R45).", "pydefect, finite-size charge corrections, 4 runs: 2 s each on 4 vCPUs (Intel Xeon), summing to 8 s.", "Its runs, timed or not, include those on the perfect crystal, and the semilocal search for the defect's structures."]}}